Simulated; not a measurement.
{"material": "amorphous Ge₂₂Se₃₉Te₃₉", "nominal_atomic_percent": {"Ge": 22.0, "Se": 39.0, "Te": 39.0}, "how_its_cells_were_made": "A learned potential (a NEP) cooled 6 melts of about 100 atoms (starting temperature 1200 K) at 0.7 K/ps, under 0.3 GPa, and another, PET-MAD, annealed them. VASP, in r²SCAN+rVV10 without spin, then relaxed each glass's atoms and volume at 0 K. The melts were cooled under a load, which was chosen to bring six trial glasses near their measured densities. So fast a quench leaves more disorder than a real glass has, and the composition may really crystallise or unmix.", "cell": "Number 6 of 6. One cell's values scatter about the glass's.", "atoms_in_the_cell": {"Ge": 22, "Se": 39, "Te": 39}, "structure": {"method": "A learned potential's quench, last relaxed in r²SCAN+rVV10 by our DFT code.", "cubic_cell_side_angstrom": 14.833, "positions_angstrom": {"Ge": [[7.13, 1.17, 12.64], [4.7, 10.03, 8.58], [9.38, 3.06, 10.75], [9.38, 1.92, 8.56], [4.78, 12.29, 1.72], [12.89, 12.2, 14.76], [12.68, 2.65, 7.53], [9.06, 8.74, 13.87], [13.78, 8.14, 10.56], [0.94, 9.74, 8.06], [5.86, 13.15, 10.56], [6.29, 8.94, 1.99], [8.18, 11.19, 8.57], [10.08, 8.2, 10.22], [9.89, 3.61, 2.7], [14.36, 14.8, 12.78], [14.54, 8.96, 14.17], [2.72, 9.58, 1.07], [10.66, 11.13, 0.46], [5.03, 1.87, 0.7], [7.7, 5.93, 3.92], [1.59, 1.55, 14.59]], "Se": [[11.77, 2.27, 3.31], [3.66, 2.05, 13.59], [6.03, 2.43, 10.93], [1.22, 14.04, 14.31], [9.47, 1.12, 12.17], [9.7, 7.03, 12.28], [4.96, 10.94, 10.81], [4.31, 5.76, 5.51], [11.32, 4.4, 11.04], [6.77, 4.9, 2.02], [14.66, 2.35, 13.18], [8.09, 9.46, 10.22], [14.06, 10.9, 6.88], [6.87, 11.25, 2.12], [7.19, 2.36, 14.7], [3.73, 11.35, 14.66], [0.85, 9.59, 10.43], [10.2, 11.72, 7.44], [0.77, 7.53, 7.14], [10.04, 5.54, 4.1], [13.54, 7.27, 12.79], [6.34, 10.91, 7.08], [14.43, 3.48, 6.15], [12.19, 14.01, 13.32], [7.99, 2.35, 3.4], [11.98, 9.62, 10.09], [13.8, 8.88, 1.58], [3.46, 12.01, 3.7], [4.08, 8.47, 2.67], [2.87, 10.85, 7.28], [1.95, 8.15, 14.18], [14.43, 11.14, 13.26], [8.09, 13.23, 9.77], [7.6, 8.32, 3.85], [10.49, 3.37, 6.98], [12.57, 0.27, 7.21], [9.42, 10.99, 13.23], [5.53, 14.57, 1.9], [10.15, 6.51, 8.52]], "Te": [[11.04, 14.8, 9.22], [1.87, 5.33, 11.43], [13.81, 13.73, 1.92], [6.67, 5.24, 6.22], [6.1, 13.69, 13.08], [10.59, 8.59, 1.11], [14.31, 6.04, 8.94], [13.4, 5.47, 4.75], [4.1, 14.46, 9.15], [4.43, 3.56, 2.61], [8.71, 7.67, 6.82], [10.45, 9.91, 5.65], [12.88, 2.24, 0.97], [12.6, 4.96, 0.64], [14.74, 14.09, 10.3], [7.37, 4.58, 11.37], [4.66, 7.46, 8.91], [9.84, 4.56, 0.27], [3.41, 2.2, 6.14], [9.36, 0.46, 4.52], [5.14, 7.8, 11.68], [3.19, 4.41, 7.85], [6.68, 7.85, 14.5], [9.76, 12.95, 2.14], [2.12, 2.92, 10.14], [2.29, 12.82, 10.62], [1.08, 5.13, 1.29], [2.86, 14.56, 3.68], [12.0, 12.55, 3.65], [0.82, 10.4, 2.6], [0.45, 14.37, 5.0], [6.9, 1.48, 7.76], [12.99, 8.61, 6.17], [4.31, 5.38, 12.76], [7.18, 14.34, 5.85], [1.3, 0.87, 7.36], [1.48, 2.5, 2.23], [1.06, 6.15, 3.86], [13.36, 3.13, 10.08]]}}, "density": {"method": "The volume that VASP's r²SCAN+rVV10 gave after the learned potential's quench.", "known_error": "It was about 4% under the measured density in 32 chalcogenide glasses and films.", "g_per_cm3": 4.91}, "thermal_conductivity": {"method": "Calculated by the harmonic theory of Allen and Feldman, in r²SCAN+rVV10 without spin, by our plane-wave PAW DFT code. That relaxed the cell's atoms again at its volume, to 0.003 eV/Å, and found its force constants by perturbation theory, at 300 eV and Γ. They were interpolated to 4×4×4 wavevectors, with the long-ranged forces of the Born charges. A mode's diffusivity sums its couplings to the others by the heat flux, and we gave that sum's delta function a Gaussian's standard deviation of 0.32 meV, which is four spacings of the lower half of the modes. The modes have Bose–Einstein statistics, and the structure is frozen at every temperature. Anharmonicity, the long free paths of sound waves, any electrons' heat and a film's interfaces are left out.", "known_error": "It usually reads low, and it failed its check on changes. For about 35 chalcogenide glasses and films at room temperature, it gave a median of about 0.75 of the measured value, and 0.6 to 1.15 for eight in ten. Most bulk selenides read about 0.7, as did Ge₂Sb₂Te₅, the best-measured film, while one laboratory's films and two Te-rich glasses mostly read high. It followed the changes among bulk Ge–Ga–Se glasses, but among like tellurides it did worse than assuming none. Other temperatures are unchecked, and many such glasses soften or crystallise below 600 K.", "cautions": ["Some of these results are doubtful; see the notes after them."], "at_300_k_w_per_m_k": 0.138, "along_x_y_and_z_at_300_k_w_per_m_k": [0.177, 0.125, 0.113], "by_temperature_w_per_m_k": {"100 K": 0.128, "150 K": 0.134, "200 K": 0.136, "250 K": 0.138, "300 K": 0.138, "400 K": 0.139, "500 K": 0.14, "600 K": 0.14}, "notes_on_the_results": {"cautions": ["In this cell, some interpolated modes away from Γ are imaginary, and are left out."]}}, "dielectric_response": {"method": "Perturbation theory in r²SCAN+rVV10 by our DFT code, on one shifted k-point, with the ions' part from the harmonic modes at Γ. One soft mode can dominate that part in a cell.", "known_error": "These weren't checked against measurements, and defect levels in a quenched cell's gap can inflate them. In 99 chalcogenide cells the electronic constant was a median 6% above that of a method in VASP, and the static one 9%. In this cell, the program warned that the k-points may be too few for this response.", "electronic_dielectric_constant": 11.3, "static_dielectric_constant": 23.0, "mean_born_charges_e": {"Ge": 2.46, "Se": -1.5, "Te": 0.11}}, "run_times": ["r²SCAN+rVV10 relaxation, perturbation theory with a field and Allen–Feldman sums in our DFT code (100 atoms): 3,065 s on 16 vCPUs (AMD EPYC)."]}